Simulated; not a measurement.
{"formula": "In2Ga3", "space_group": "R-3m", "property": "optical response and colour of a metal", "method": {"name": "r²SCAN", "program": "dft", "known_error": "In our tests on 21 metals, its reflectance near 633 nm missed the measured one by 4 percentage points in the median, but by 19 to 28 in copper, TiN and AuAl₂, and in an earlier test by 38 in VN."}, "notes": ["The spectrum is that of independent particles, without local fields or spin–orbit coupling. The free electrons' damping isn't calculated, but taken as 0.1 eV. The transitions between bands are smeared by 0.1 eV, and their lifetimes, which would smooth peaks and dips, are left out.", "A reflectance is a flat surface's at normal incidence, and the colour is that of its mirror reflection in daylight. They and ε are means over polarisations. The film is free-standing and has that mean ε, and the sunlight is AM1.5G. The sphere is far smaller than the wavelength, and a value for a range is a mean over photon energy.", "The lowest plasmon is taken as the first energy at which ε₁ rises through zero with an ε₂ under 2, or under 5 if that zero is sharp. The strongest peak of energy loss can lie far higher. Over 8 eV ε₁ often grazes zero, so the plasmon can be many eV wide, and another zero could have counted. Its energy hasn't been tested against measurement."], "structure": {"cell": {"a": 5.666, "c": 23.216}, "sites": [["In", "6c", 0, 0, 0.066], ["In", "6c", 0, 0, 0.3377], ["Ga", "18h", 0.1634, 0.8366, 0.2154]], "relaxed_in": "r²SCAN", "starting_structure": "a calculated one, made by putting other elements into a structure from the Materials Project or the Crystallography Open Database and relaxing it with the learned potential PET-OMat"}, "values": {"unscreened_plasma_energy_of_free_electrons_eV": 8.39, "least_unscreened_plasma_energy_over_polarisations_eV": 7.72, "polarisation_of_plasmon_and_onset": "across c", "lowest_plasmon_eV": 12.33, "interband_onset_eV": null, "reflectance_percent": {"450 nm": 91, "550 nm": 91, "633 nm": 90, "650 nm": 90}, "permittivity_at_633_nm": {"ε1": -50, "ε2": 20}, "interband_ε2": {"0.5 eV": 250, "0.75 eV": 154, "1 eV": 108, "1.25 eV": 63, "1.5 eV": 38, "2 eV": 18, "3 eV": 5.2, "5 eV": 1.1}, "plasmonic_quality_−ε1/ε2_at_633_nm": 2.5, "colour_CIELAB": {"L*": 96, "a*": 0, "b*": 0, "C*": 0}, "sunlight_absorbed_by_an_opaque_piece_percent": 10, "daylight_through_a_10_nm_film_percent": 10, "width_of_hyperbolic_range_eV": 0.0, "absorption_of_a_small_sphere_in_water_um2_per_um3": {"400 to 700 nm": 2.9, "700 to 1350 nm": 0.81}, "mean_interband_ε2_from_800_to_2500_nm": 113}, "ground_state": {"method": "r²SCAN", "program": "dft", "energy_above_hull_meV_per_atom": 87, "magnetic_order": "none"}, "notes_on_the_results": {"notes": ["The free electrons' plasma energy is 8.39 eV (8.7 across c and 7.7 along c). The plasmon is given for light polarised across c, where the crystal conducts best. With the transitions between bands, the lowest plasmon lies at 12.33 eV, where that polarisation's ε₁ rises through zero and ε₂, with the free electrons' part, is 0.06.", "For light polarised across c, the ε₂ of the transitions between bands is already over 1 at 0.3 eV, the lowest energy that is looked at, so no onset is given. A clear window, in which it stays under 1 just above the plasmon, is looked for only where the plasmon lies under 5 eV.", "At 633 nm, depending on the polarisation, it reflects 92% across c and 87% along c, a contrast of 5 points.", "The absorption of a small sphere of it in water has no strong, clear peak between 0.5 and 5 eV, but rises to 41 μm² per μm³ by 5 eV. The sphere's plasmon needs ε₁ near −3.5 and a small ε₂.", "The remaining notes are on the crystal's structure and ground state.", "Another structure of this formula, one from Alexandria in space group R-3m too but with its atoms arranged differently, lies 9 meV per atom below the crystal."]}, "run_times": {"this_property": ["r²SCAN single point with independent-particle optics (10 atoms, 320 k-points, 131 bands, k·p interpolation between the k-points): 99 s on 4 vCPUs (AMD EPYC)."]}}